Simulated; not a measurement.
{"formula": "Ag6CrSiO8", "space_group": "I4_1/amd", "property": "surface energy and work function", "of": {"face": "(0 0 1)", "terminations": ["4 Ag, with 4 O at 1.34 Å beneath it as cut", "4 O, with Ag at 0.69 Å beneath it as cut"]}, "method": {"name": "r²SCAN on a slab", "program": "dft", "known_error": "In our r²SCAN tests, work functions were 0.2 eV too low on average and up to 0.7 (37 faces of 16 crystals), and five elements' mean surface energies within 21% of measurement; compounds' are untested."}, "notes": ["The surface stress is rough: in our test on one face of a metal, it went from 0.8 to 1.9 N/m with the mesh and the thickness.", "The cut breaks 16.6 Ag–O (2.19 to 2.47 Å) and 8.3 Ag–Ag (3.04 Å) bonds per nm², for the two new faces together.", "The slab's two sides differ, so its energy and stress are their means, and any pair of numbers is in the order of the terminations.", "The slab is bare and stoichiometric. A learned potential (PET-OMat) chose its cut and starting positions, from which r²SCAN relaxed it, with its middle held. A reconstruction may have been missed, and no other thickness was tried."], "caution": "The crystal's structure or ground state is in some doubt; see the notes after the results.", "values": {"mean_surface_energy_J_per_m2": 0.81, "work_function_eV": [4.34, 7.01], "mean_tensile_surface_stress_averaged_over_directions_N_per_m": 0.2, "outer_atoms_move_out_from_slab_middle_A": [{"Ag": -0.27}, {"O": {"least": -0.09, "greatest": 0.1}}]}, "structure": {"origin_choice": 2, "cell": {"a": 6.952, "c": 18.215}, "sites": [["Ag", "8e", 0, 0.25, 0.1386], ["Ag", "16f", 0.2927, 0, 0], ["Cr", "4a", 0, 0.75, 0.125], ["Si", "4b", 0, 0.25, 0.375], ["O", "16h", 0, 0.0544, 0.9261], ["O", "16h", 0, 0.0562, 0.3234]], "relaxed_in": "r²SCAN", "starting_structure": "a calculated one from the Materials Project", "slab": {"atoms": 64, "thickness_A": 18.2, "surface_cell": {"a": 6.95, "b": 6.95, "gamma": 90.0}}}, "ground_state": {"method": "r²SCAN", "program": "dft", "energy_above_hull_meV_per_atom": 0, "magnetic_order": "none"}, "notes_on_the_results": {"notes": ["Another cut of this face gives 0.83 J/m².", "The remaining notes are on the crystal's structure and ground state.", "The ground state's bands, in r²SCAN, touch or overlap only slightly, and that functional can close a real gap."]}, "run_times": {"this_property": ["The learned potential PET-OMat, first guess at the structure, which DFT may not use (32 atoms): 15 s on 4 vCPUs (AMD EPYC).", "The learned potential PET-OMat, screening and relaxations of candidate slabs, 5 runs: from 95 s (at most 112 atoms, 1 face) to 20 min (at most 177 atoms, 6 faces) on 16 vCPUs, summing to 40 min.", "r²SCAN relaxation in a fixed cell, 5 runs (cell with vacuum): from 2.1 min (64 atoms, 36 k-points, 6 steps) to 4.0 min (64 atoms, 36 k-points, 5 steps) on 16 vCPUs, summing to 14 min.", "r²SCAN single point, 8 runs: from 22 s (32 atoms, 8×8×8 k-mesh) to 3.2 min (64 atoms, 64 k-points, cell with vacuum) on 16 vCPUs, summing to 14 min.", "r²SCAN single point with band energies, 3 runs (cell with vacuum): from 1.7 min (64 atoms, 64 k-points, bands at 16 k-points) to 3.1 min (64 atoms, 64 k-points, bands at 15 k-points) on 16 vCPUs (AMD EPYC), summing to 7.0 min.", "Together these used 20 vCPU-hours.", "These runs were for 5 cuts of its faces together."]}}